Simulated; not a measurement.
{"film": "amorphous In–Ga–Zn oxide (In:Ga:Zn = 3:1:1)", "defect": "one added H", "method": "Plane-wave PAW DFT in VASP 6.6.1, with the potentials In_d, Ga_d_GW, Zn, O and H, at 450 eV, in a periodic amorphous cell of about 72 metal atoms, made self-consistent at the one k-point (¼, ¼, ¼). Each run begins with a rough one in PBEsol, which in a charged cell gives a BRMIX warning, as it starts from neutral atoms. Every run is a single point at a structure that r²SCAN relaxed in our DFT code, in a cell that a learned potential had quenched. A defect's structure is a minimum from a search about one site. It needn't be the lowest there, nor its charge the stable one. The cell has one defect for about 100 O, and a uniform background cancels any charge. Its O are matched to the perfect film's by the least movement, which also names any vacant site, and a distance from the defect is from the nearest of that site and its H. r²SCAN and LAK are meta-GGAs, and HSE06 is a screened hybrid. A shift is a core electron's binding energy, as XPS sees it, less its element's mean in the perfect cell. An initial-state shift has no hole, and is that of the depth of r²SCAN's 1s level, for the metals too. A shift with the hole comes from the cost in total energy of taking an electron from one atom's O 1s, In 3d, Ga 2p or Zn 2p shell and out of the cell, while the valence electrons relax, without spin, and the atoms and the other core electrons are held. That cost less the 1s level's depth is set against its mean over eight O, or two atoms of that metal, drawn at random from the perfect cell, and the difference is added to the initial-state shift. A defect's cell is aligned with the perfect one on the levels of the half of the atoms that lie furthest from the defect. The atoms described are any hydroxyl's O, the nearest metal to any H on metal and, where electrons are trapped, the nearby metal or pair of metals whose spheres gain most s electrons in r²SCAN. Beside an H, those must also match the metals that hold the electrons in our DFT code. If that leaves no O or no metal, the most changed one is added, which is that within 4 Å whose 1s level the defect moves most, up or down. In, Ga and Zn count as bonded to O within 2.65, 2.35 and 2.5 Å, and to H within 2.45, 2.2 and 2.25, and H to O within 1.3.", "film's_making": "The film is modelled by 8 cubic, periodic and stoichiometric cells of 168 atoms, with no surface and no hydrogen of their own. A learned potential cooled each from a melt, at 10 K/ps from 1,900 to 700 K, at no pressure. r²SCAN relaxed the cells to zero pressure, though a cube keeps a shear stress of about 1 GPa, and aged them: it put a vacancy (neutral, and +2) or a proton at each O, or a hydride beside each metal atom, relaxed, undid that and relaxed again, and kept any form that was over 0.04 eV lower with no O–O or metal–metal bond. A wider search can still find lower ones. A sputtered or ALD film isn't made so, and its structure may differ.", "known_errors": "An initial-state shift can have the wrong sign beside a defect: in our first 450 or so defects, r²SCAN's hole added 0.4 to 1.0 eV at a hydroxyl, and took 0.3 to 1.0 eV from a metal with trapped electrons, 0.2 ± 0.1 from a hydride's metal and 0.1 ± 0.2 from an O beside a vacancy. Beside a charged defect that was alone, with no free carriers, the shifts would be roughly 0.2 eV higher for each positive charge and lower for each negative one, which can be 100% of them, and that isn't added. The few drawn atoms leave the zero of the shifts with a hole unsure by about 0.04 eV, or 8% of a shift of 0.5 eV. In five defects' cells, a cutoff of 600 eV or four k-points moved r²SCAN's shifts by at most 0.01 eV, or 2% of their mean size. Between gases, such shifts were within about 5% of those of PySCF with all electrons, though each metal had only two or three gases. No larger cell was tried, and no second code has repeated a film.", "lab_check": "Against hydroxyls' measured O 1s shifts in eight crystalline hydroxides and oxyhydroxides, r²SCAN's were 14% (0.16 eV) off on average, mostly too small, which passes our bar of 25%. LAK's and HSE06's were 12% off. In amorphous InGaZnO₄, ZnGa₂O₄ and ZnAl₂O₄, seven separations of O 1s from a metal's line, less the same in that metal's own oxide, were 92% (0.23 eV) off in r²SCAN, which misses that bar, though the sources themselves scatter by 0.1 to 0.3 eV. The shifts of metal–metal bonds in GaSe and InSe had the right sign and were 33% too small, but are too few for a test. No shift at a vacancy or a hydride was checked.", "series": "XPS shifts: added H atoms in amorphous In–Ga–Zn oxide (In:Ga:Zn = 3:1:1)", "cell": {"name": "cell 5, site 107", "atoms_with_no_defect": "In42 Ga14 Zn14 O98", "side_Å": 13.07, "film's_density_g/cm³": 6.27}, "charge": "−1", "hydrogen_is": "H on metal", "atoms_within_4_Å_of_the_defect_or_described_below,_by_their_numbers_in_this_cell,_xyz_in_Å": "H 168: 0.00 0.00 0.00; Zn 59: 1.35 -0.71 0.58; In 4: -1.58 -0.56 -1.51; In 39: -1.03 2.30 0.42; O 111: -1.62 1.50 -1.34; O 74: -0.28 -2.31 -1.50; O 128: 2.62 -1.11 -0.89; O 93: -0.31 -0.54 2.94; O 152: -0.08 2.12 2.28; O 127: 2.37 0.16 2.09; O 107: 1.20 -2.64 1.25; O 131: -3.28 -0.80 0.21; O 97: -2.63 1.53 1.85; Zn 58: 2.87 0.40 -2.23; Ga 52: -1.83 0.50 3.18; In 24: -0.31 -3.78 0.19; In 7: 1.05 0.94 3.56; Zn 61: 1.89 3.35 -0.69; In 19: 1.74 -2.69 -2.28; O 140: 2.55 2.20 -2.05; O 150: -1.63 0.13 -3.62", "about_this_form": ["This form came from a search for H on metal, which usually isn't the lowest at this charge: in r²SCAN a hydroxyl beside a metal–metal bond is often lower.", "The film doesn't go back once this defect is undone, so its changes include a lasting rearrangement."], "atoms": [{"line": "O 1s of atom 111", "is": "the most changed O within 4 Å", "neighbours_(and_how_many_O_each_metal_has)": "In at 2.02 Å (5 O), In at 2.07 Å (5 O), In at 2.31 Å (5 O)", "from_the_defect_Å": 2.58, "in_the_perfect_film": "Zn at 2.01 Å (4 O), In at 2.06 Å (5 O), In at 2.08 Å (5 O)", "moved_from_there_Å": 2.06, "initial-state_shift_in_r²SCAN_eV": -0.3, "of_which_the_change_from_the_perfect_film_eV": -0.63, "shift_with_the_hole_eV": {"r²SCAN": -0.55, "LAK": -0.56, "HSE06": -0.55}}, {"line": "Zn 2p of atom 59", "is": "the nearest metal to an H on metal", "neighbours": "O at 1.99, 2.01 and 2.04 Å; H at 1.63 Å; nearest metal Zn at 3.16 Å", "from_the_defect_Å": 1.63, "in_the_perfect_film": "O at 2.00, 2.01, 2.02 and 2.07 Å; nearest metal Zn at 3.22 Å", "moved_from_there_Å": 0.12, "initial-state_shift_in_r²SCAN_eV": 0.3, "of_which_the_change_from_the_perfect_film_eV": 0.32, "shift_with_the_hole_eV": {"r²SCAN": 0.01, "LAK": 0.0, "HSE06": -0.01}}], "other_atoms_within_4_Å": {"columns": "the atom (and its neighbours), its distance from the defect in Å, its initial-state shift in r²SCAN, and the change in that from the perfect film, in eV", "rows": ["In 4 (5 O and 1 H, was 5 O) 2.26 0.52 0.11", "In 39 (5 O) 2.55 -0.13 -0.27", "O 74 (In3Ga) 2.77 0.36 0.04", "O 128 (In2Zn2) 2.98 -0.03 0.05", "O 93 (In2Ga) 3.00 -0.50 -0.15", "O 152 (In3) 3.11 -0.53 0.03", "O 127 (In2Zn2) 3.16 0.34 -0.01", "O 107 (In3Zn) 3.16 0.26 0.04", "O 131 (In3Zn) 3.38 0.19 -0.18", "O 97 (InGaZn2) 3.56 0.18 -0.13", "Zn 58 (4 O) 3.66 0.04 0.05", "Ga 52 (4 O) 3.70 -0.28 0.00", "In 24 (6 O) 3.80 0.12 0.07", "In 7 (5 O) 3.82 -0.10 -0.02", "Zn 61 (4 O) 3.91 -0.21 -0.03", "In 19 (6 O) 3.94 -0.19 0.02", "O 140 (InZn2) 3.94 -0.31 0.02", "O 150 (In3) 3.97 -0.48 -0.47"]}, "initial-state_shifts_in_r²SCAN_of_the_cell's_98_O": {"mean_change_from_the_perfect_film_of_the_11_within_4_Å_eV": -0.13, "greatest_eV": {"here": 0.77, "at_the_same_sites_in_the_perfect_film": 0.72}, "number_over_+0.8_eV": {"here": 0, "at_the_same_sites_in_the_perfect_film": 0}}, "rough_addition_to_the_shifts_beside_the_defect_if_it_were_alone,_with_no_background_or_free_carriers,_as_a_point_charge_in_the_film's_calculated_static_permittivity_eV": -0.18, "mean_seconds_for_one_hole_on_16_vCPUs,_with_the_last_two_starting_from_r²SCAN's_orbitals": {"the start in PBEsol": 202, "r²SCAN": 324, "LAK": 453, "HSE06": 2269}, "run_times": ["r²SCAN ground state, with core levels and field gradients, in VASP, 2 runs (168 to 169 atoms): 813 to 1,169 s each on 16 vCPUs (AMD EPYC).", "single points with a core hole in r²SCAN, then LAK, then HSE06, in VASP, 2 runs (169 atoms): 2,922 to 3,577 s each on 16 vCPUs (AMD EPYC).", "LAK ground state, with core levels and field gradients, in VASP (169 atoms): 686 s on 16 vCPUs (Intel Xeon).", "HSE06 ground state, with core levels and field gradients, in VASP (169 atoms): 4,218 s on 16 vCPUs (AMD EPYC)."]}